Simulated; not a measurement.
{"formula": "Lu3Cu4Si4", "space_group": "Immm", "property": "surface energy and work function", "of": {"face": "(1 2 1)", "termination": "Cu, with Si at 0.17 Å beneath it as cut"}, "method": {"name": "r²SCAN on a slab", "program": "dft", "known_error": "In our r²SCAN tests, work functions were 0.2 eV too low on average and up to 0.7 (37 faces of 16 crystals), and five elements' mean surface energies within 21% of measurement; compounds' are untested."}, "notes": ["The surface stress is rough: in our test on one face of a metal, it went from 0.8 to 1.9 N/m with the mesh and the thickness.", "The cut breaks 14.2 Lu–Cu (2.89 to 3.28 Å), 11.4 Lu–Si (2.86 to 2.91 Å), 8.5 Cu–Si (2.45 to 2.50 Å), 2.8 Cu–Cu (2.48 Å) and 1.4 Si–Si (2.41 Å) bonds per nm², for the two new faces together.", "The slab is bare and stoichiometric. A learned potential (PET-OMat) chose its cut and starting positions, from which r²SCAN relaxed it. A reconstruction may have been missed, and no other thickness was tried."], "values": {"surface_energy_J_per_m2": 1.51, "work_function_eV": 4.14, "tensile_surface_stress_averaged_over_directions_N_per_m": 1.0, "outer_atoms_move_out_from_slab_middle_A": {"Cu": -0.23}}, "structure": {"cell": {"a": 4.036, "b": 6.45, "c": 13.369}, "sites": [["Lu", "2a", 0, 0, 0], ["Lu", "4j", 0.5, 0, 0.3716], ["Cu", "8l", 0, 0.3081, 0.3297], ["Si", "4h", 0, 0.1866, 0.5], ["Si", "4i", 0, 0, 0.2165]], "relaxed_in": "r²SCAN", "starting_structure": "a calculated one from the Materials Project", "slab": {"atoms": 55, "thickness_A": 12.4, "surface_cell": {"a": 7.69, "b": 9.58, "gamma": 107.4}}}, "ground_state": {"method": "r²SCAN", "program": "dft", "energy_above_hull_meV_per_atom": 0, "magnetic_order": "none"}, "run_times": {"this_property": ["The learned potential PET-OMat, first guess at the structure, which DFT may not use (11 atoms): 11 s on 4 vCPUs (AMD EPYC).", "The learned potential PET-OMat, screening and relaxations of candidate slabs, 3 runs (at most 112 atoms): from 36 s (1 face) to 4.6 min (13 faces) on 16 vCPUs (AMD EPYC), summing to 6.2 min.", "r²SCAN relaxation in a fixed cell, 4 runs (cell with vacuum): from 34 s (22 atoms, 54 k-points, 5 steps) to 97 s (55 atoms, 20 k-points, 4 steps) on 16 vCPUs (AMD EPYC), summing to 4.2 min.", "r²SCAN single point, 8 runs: from 41 s (11 atoms, 1,260 k-points) to 2.4 min (55 atoms, 48 k-points, cell with vacuum) on 16 vCPUs (AMD EPYC), summing to 9.6 min.", "Together these used 5.3 vCPU-hours.", "These runs were for 4 cuts of its faces together."]}}